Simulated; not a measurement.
{"formula": "Ni2Rh9Pt", "space_group": "P4/mmm", "property": "electric field gradients and quadrupole couplings", "method": {"name": "r²SCAN", "program": "dft", "known_error": "In our tests on 74 crystals, none a known magnet or with a U, 83 quadrupole couplings lay typically 10% from the measured ones, but small ones can be far off, and in four salts with nearly degenerate d orbitals Fe's Mössbauer splittings were mostly 1.6 to 3 times too large."}, "notes": ["Spin–orbit coupling is left out, which can move the gradients at and beside Pt. In our tests it moved some heavy elements' by next to nothing, and Bi's in Bi₂Se₃ by over half.", "The gradients are those of the magnetic state, whose order, uneven filling of the orbitals or slight distortion can give a site a gradient or an asymmetry that the structure's symmetry forbids.", "The remaining notes are on the crystal's structure and ground state.", "r²SCAN can give a metal moments that are too large, or that the real one lacks, and can choose the wrong order."], "caution": "Some of these results are doubtful; see the notes after them.", "structure": {"cell": {"a": 3.782, "c": 11.313}, "sites": [["Ni", "2g", 0, 0, 0.3362], ["Rh", "1c", 0.5, 0.5, 0], ["Rh", "2e", 0, 0.5, 0.5], ["Rh", "2h", 0.5, 0.5, 0.3359], ["Rh", "4i", 0, 0.5, 0.1727], ["Pt", "1a", 0, 0, 0]], "relaxed_in": "r²SCAN", "starting_structure": "a calculated one from the Alexandria database"}, "values": {"sites": null}, "ground_state": {"method": "r²SCAN", "program": "dft", "energy_above_hull_meV_per_atom": 41, "magnetic_order": "antiferromagnetic", "kind_of_order_is_decided_in_this_method": false}, "notes_on_the_results": {"notes": ["The gradients are for atoms at rest. Vzz is the tensor's principal value of largest size, in 10²¹ V/m², and η its asymmetry. A site's number counts its element's sites in the structure's order. None is given as a value, since a gradient at Pt didn't settle.", "The gradient at Pt didn't settle, since its Vzz of about +0.43 changes by 0.12 on a coarser mesh of k-points.", "Vzz at other sites: Ni −0.59, Rh1 +1.17, Rh2 −0.15 (with η = 0.94, so of unsure sign), Rh3 −0.30, Rh4 +0.35. Vzz at Rh3 is unsure, since it changes much with the k-points.", "At another element's site that isn't called unsure, a coarser mesh of k-points may change the gradient by up to a quarter, or by 0.04 × 10²¹ V/m² where it is small.", "The remaining notes are on the crystal's structure and ground state.", "The magnetic order is undecided, since the lowest states are too close to rank with confidence."]}, "run_times": {"this_property": ["r²SCAN single point with electric field gradients, 2 runs (24 atoms, spin-polarised, 800 eV cutoff): 67 s (324 k-points) and 7.4 min (576 k-points) on 16 vCPUs."]}}